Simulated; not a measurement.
{"formula": "La2ZnO4", "space_group": "Pnma", "property": "vacancy", "of": {"defect": "La vacancy", "site": ["La", "4c", 0.113, 0.25, 0.5931], "charge": 0}, "method": {"name": "r²SCAN supercell, relaxed in a fixed cell", "program": "dft", "known_error": "In 25 pure metals the vacancy's energy was 0.3 eV from the measured one on average and up to 1.1 eV off, and five vacancies other than O's in compounds with a gap were 0.2 to 1.1 eV too low; no alloy or metallic compound was checked, and of magnetic compounds only two oxides, whose O vacancies were 0.3 and 0.9 eV too high."}, "notes": ["It is in a supercell of 84 atoms that repeats every 11.0 Å.", "In the compound the chemical potential of La is at most its element's, and wherever it is lower, the vacancy costs less by as much.", "Only the neutral defect was calculated, though in a crystal with a gap a charged one may cost less.", "An element's sites are numbered in the order in which the structure lists them.", "The remaining notes are on the crystal's structure and ground state.", "The gap in r²SCAN is typically 20 to 30% too narrow, by our tests."], "caution": "Some of these results are doubtful; see the notes after them.", "structure": {"cell": {"a": 11.389, "b": 3.835, "c": 11.044}, "sites": [["La", "4c", 0.0972, 0.25, 0.1935], ["La", "4c", 0.113, 0.25, 0.5931], ["Zn", "4c", 0.1896, 0.25, 0.8838], ["O", "4c", 0.0177, 0.25, 0.3932], ["O", "4c", 0.0339, 0.25, 0.8268], ["O", "4c", 0.2535, 0.25, 0.0368], ["O", "4c", 0.2799, 0.25, 0.7403]], "relaxed_in": "r²SCAN", "starting_structure": "a calculated one from the Materials Project"}, "values": {"formation_energy_with_its_atom_put_in_its_element_eV": 12.53, "the_same_with_no_atom_moved_eV": 15.34, "element_as": "double hcp La (space group P6_3/mmc)", "change_of_net_moment_muB": 1.0}, "ground_state": {"method": "r²SCAN", "program": "dft", "energy_above_hull_meV_per_atom": 37, "magnetic_order": "none"}, "notes_on_the_results": {"notes": ["Of the sites that DFT relaxed, the cheapest is La2.", "Relaxing moves the nearest atoms: 7 O by between 1.04 Å inwards and 0.91 Å outwards. That counts only the distance from the site, and the whole move is up to 1.65 Å. The distances that shorten by 0.4 Å or more, to under 3.6 Å, are 1 La–O from 4.11 to 2.64 Å, 1 O–O from 3.07 to 1.33 Å, 1 La–O from 4.56 to 3.44 Å, 1 O–O from 3.41 to 2.98 Å, 2 O–O from 3.83 to 3.33 Å and 1 O–O from 3.83 to 3.41 Å. One further La atom moves by 0.6 Å.", "The crystal's gap in r²SCAN is 3.29 eV, and the vacancy leaves 1.0 empty states in it, about 1.2 eV above the valence band. Its filled levels lie up to about 0.1 eV above the valence band.", "Many real oxides, nitrides and halides trap a hole on one or two anions beside a cation's vacancy, and a functional without exact exchange tends to spread it. So such a vacancy's empty levels may lie much deeper in the gap, and nothing here shows that it is a shallow acceptor.", "A learned potential (PET-OMat) gave DFT its first guesses. It also pushed the atoms around this vacancy to look for other minima, and the lowest that it reached in that way led DFT to the form that counts. Such a search can miss a still lower one. 16 further starting structures for DFT had a new bond between two of the vacancy's anions, or one anion moved into the empty site. Those gave no clearly lower form. The potential also relaxed nearby atoms of other elements into the empty site. Only its lowest result was a further starting structure for DFT, with one Zn moved in from 3.8 Å away, though the nearest Zn lies at 3.3 Å. That gave no clearly lower form. Also relaxed: La2 from a starting structure with another element's atom in the empty site, 0.04 eV higher (its largest move is Zn's 3.99 Å and its shortest new contact is O–O at 1.49 Å); La1 from a starting structure with bonded anions, 0.11 eV higher (its largest move is Zn's 1.77 Å and its shortest new contact is O–O at 1.33 Å); La1 from a pushed guess, 0.30 eV higher (its largest move is O's 1.12 Å and its shortest new contact is O–O at 1.33 Å); La2 from a starting structure with bonded anions, 0.64 eV higher; La1 from a starting structure with bonded anions, 0.76 eV higher; La2 from a starting structure with an anion in the empty site, 0.85 eV higher; La2 from a starting structure with bonded anions, 1.11 eV higher; La1 from a starting structure with bonded anions, 1.26 eV higher; La2 from its first guess, 1.27 eV higher; La2 from a starting structure with an anion in the empty site, 1.44 eV higher; La1 from the undistorted crystal, 1.49 eV higher; La1 from its first guess, 1.52 eV higher; and 2 more."]}, "run_times": {"this_property": ["The learned potential PET-OMat, relaxations of a supercell with a vacancy (83 atoms, 2 defect positions): 97 s on 16 vCPUs (Intel Xeon).", "r²SCAN relaxation in a fixed cell, 45 runs (4 k-points): from 29 s (83 atoms, 5 steps) to 4.2 min (83 atoms, spin-polarised, 16 steps) on 16 vCPUs (Intel Xeon), summing to 78 min.", "r²SCAN single point, 56 runs (83 atoms, spin-polarised): from 26 s (4 k-points) to 7.2 min (3×3×3 k-mesh) on 16 vCPUs, summing to 57 min.", "r²SCAN single point, 6 runs: from 17 s (28 atoms, 12 k-points) to 6.6 min (83 atoms, 4 k-points, spin-polarised) on 4 vCPUs, summing to 19 min.", "r²SCAN single point (83 atoms, 3×3×3 k-mesh, spin-polarised): 8.4 min on 16 vCPUs (Intel Xeon).", "r²SCAN relaxation in a fixed cell (83 atoms, 4 k-points, 7 steps): 8.4 min on 4 vCPUs (Intel Xeon).", "r²SCAN relaxation in a fixed cell (83 atoms, 4 k-points, spin-polarised, 16 steps): 8.9 min on 16 vCPUs (Intel Xeon).", "Together these used 43 vCPU-hours.", "Its runs, timed or not, include those on the perfect crystal, but not any shared ones behind its element's energy.", "Besides those, the learned potential PET-OMat, relaxations with an atom of another element moved into the empty site: 10 min on 16 vCPUs (Intel Xeon), for 64 vacancies at once."]}}